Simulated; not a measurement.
{"formula": "MgHgCd2Se4", "space_group": "I-42m", "property": "self-trapping of a carrier as a small polaron", "of": {"carrier": "hole"}, "method": {"name": "r²SCAN+rVV10 supercell at one k-point, searched from several distortions in PBEsol, with the carrier's self-interaction avoided by taking its energy from an orbital of the distorted, neutral cell and its forces from a run with a twentieth of it, and corrected for the cell's size", "program": "VASP 6.6.1, with our DFT code for the permittivities, and pydefect 0.10.1 for the correction", "known_error": "In 34 cases in oxides and halides, of which only three were free holes, it agreed with measurement on whether a carrier traps itself."}, "notes": ["A starting distortion around a single atom was calculated for Se, and for no other element.", "The values leave out spin–orbit coupling.", "The remaining notes are on the crystal's structure and ground state.", "Without spin–orbit coupling, a narrow gap in r²SCAN+rVV10 of a compound of Sb, Te, Hg or Tl can be too wide as well as too narrow.", "With spin–orbit coupling a gap in r²SCAN+rVV10 is usually too narrow, so it needn't be nearer the real one than the gap without."], "values": {"trapping_energy_eV": 0.0}, "structure": {"cell": {"a": 6.058, "c": 12.169}, "sites": [["Mg", "2a", 0, 0, 0], ["Hg", "2b", 0, 0, 0.5], ["Cd", "4d", 0, 0.5, 0.25], ["Se", "8i", 0.2423, 0.2423, 0.1232]], "relaxed_in": "r²SCAN+rVV10", "starting_structure": "a calculated one from the Alexandria database"}, "ground_state": {"method": "r²SCAN+rVV10", "program": "our DFT code", "energy_above_hull_meV_per_atom": 18, "magnetic_order": "none"}, "notes_on_the_results": {"notes": ["The supercell has 48 atoms, and its images lie 11.3 Å apart. In that cell, at one k-point, VASP relaxed three starting distortions with PBEsol, in which none bound the hole, and then the likeliest that hadn't stayed localised with r²SCAN+rVV10. In r²SCAN+rVV10, at that k-point, the undistorted cell's highest filled orbital is 80% on Se, 10% on Hg and 10% on Cd, counting only what lies within spheres about the atoms. The hole's level is the energy of the highest filled orbital of the distorted, neutral cell.", "A localised hole is only metastable, and costs 0.29 eV more than a free one at the valence-band top. So the trapping energy is given as 0. Its level lies 0.51 eV above that edge, and the distortion costs 0.80 eV.", "64% of its orbital is on one Se. The Se's bond to Mg, of 2.55 Å, lengthens by 0.03 Å, its 2 bonds to Cd, of 2.64 Å, lengthen by 0.03 Å, and its bond to Hg, of 2.67 Å, lengthens by 0.96 Å. The Se moves 0.45 Å relative to those neighbours.", "These energies already include pydefect's correction for the cell's small size, mostly for the ions' polarisation beyond it. It lowers the hole's energy by 0.14 eV and deepens its level by 0.25 eV, but those parts depend on the supercell, and only the totals belong to the crystal. The correction uses a high-frequency permittivity of 6.5, and a static permittivity of 10.7 to 11.7 by axis."]}, "run_times": {"this_property": ["Our DFT code, r²SCAN single point, 2 runs (8 atoms): 10 s (75 k-points) and 16 s (200 k-points) on 4 vCPUs (Intel Xeon).", "Our DFT code, r²SCAN single point with band energies, 2 runs (8 atoms, 75 k-points): 11 s (bands at 3 k-points) and 28 s (bands at 49 k-points) on 4 vCPUs (Intel Xeon).", "Our DFT code, r²SCAN DFPT Γ-point phonons, permittivity and Born charges with their ground state (8 atoms, 5×5×5 k-mesh, 10×10×10 k-mesh for the field's response in a reduced basis): 21 min on 16 vCPUs (Intel Xeon).", "pydefect, finite-size charge corrections, 2 runs: 3 to 4 s each on 4 vCPUs (AMD EPYC)."]}}